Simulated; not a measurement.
{"step": "ZrCpCl3* + AlH2* → ZrCpCl2* + AlH2Cl*", "abbreviations": {"Cp": "cyclopentadienyl, C5H5"}, "face": "D0₂₃-ZrAl₃(110)", "about": "Part of a network of reactions for the thermal atomic layer deposition of ZrAl3 on itself. The slab was cut from the crystal at rev-vdW-DF2's lattice (a = 4.007, c = 17.296 Å), and is 8.6 Å thick, with its lowest 57% of atoms held and Al outermost. In rev-vdW-DF2 it had the lowest surface energy of 26 endings of 5 low-index faces that aren't polar, each in its smallest cell, at chemical potentials midway between those of the film's equilibria with its two neighbouring solids. In rev-vdW-DF2's tests of this slab with Cl, CO and an adatom, a finer k-mesh than the energies' moved an energy of adsorption by up to 0.03 eV (1.9%), a wider cell (where the site was the same) by 0.01 eV (0.7%), and more held layers by 0.05 eV (3.6%), where the percentages are of those energies' mean size. The film is taken to be this form of the crystal, though it may grow in another, or be amorphous.", "method": "Plane-wave PAW DFT in our DFT code. rev-vdW-DF2 made the structures and vibrations, from starts that learned potentials proposed, and r²SCAN+rVV10, optB88-vdW and RPBE are single points on those structures. optB88-vdW is close kin to rev-vdW-DF2, so their agreement shows little, and RPBE has no dispersion, so it binds large fragments too weakly. A star marks what is adsorbed. Each fragment is alone in its cell on a clean face, where a film that grows is crowded and rough. Energies are electronic, with no zero-point energy unless they say so. The slab is Al110Zr30, with its lowest 80 atoms held, in a cell of 2.45 nm² by 27.5 Å, with a dipole correction. Its k-mesh is 2×2 shifted for structures and 2×2 shifted for energies, which are extrapolated from a Gaussian smearing of 0.2 eV. Each energy had a search for lower electronic states. rev-vdW-DF2's also tested for a magnet, and the other methods have spin only where it found one. Wavenumbers are with the slab held still, so by the reduced mass the stretch of a bond to one of its atoms is too low, by up to about half where that atom is much the lighter. Reactants and products are each at their lowest found, and apart, from runs that aren't among those timed here. For a metal complex that any cycle doses, a whole silane, H2, O2, O3 and N2O, that is only among the forms in which it lands from the gas. Atoms count as bonded within 1.22 times the sum of their covalent radii plus 0.1 Å, and hollows of different stacking aren't told apart.", "search": "The learned potential PET-MAD began 18 scans and 40 guesses with the bonds half made, and refined the lowest, which it also tried at 24 other places. Another learned potential climbed from 32 copies of the lowest tops. DFT tried 3 of the lowest paths, and a lower one may exist. Moves between sites and conformers are taken to be faster than the step. One calculator jumped between all these structures, which is the likely cause of any warning on its trajectory's energy.", "known_errors": ["Against 15 barriers of small molecules on Ru, Rh, Ir and NiAl, derived from measurements (three are those of functionals that match molecular beams, one of them RPBE), the mean absolute error was 0.41 eV (46% of the mean size) in rev-vdW-DF2, 0.50 (55%) in r²SCAN+rVV10, 0.35 (39%) in optB88-vdW and 0.16 (18%) in RPBE. On average rev-vdW-DF2 put the 7 from the gas 0.56 eV (77%) too low, the 5 splittings on the surface 0.29 eV (31%) too low and the 3 recombinations 0.28 eV (22%) too high. In rev-vdW-DF2, 29 differences between them of over 0.2 eV (0.87 on average) were 58% off, and 86% had the right sign. So rev-vdW-DF2 missed our pass mark (0.2 eV and 25%, with differences under 50% off and 85% right in sign). RPBE met it. Trends between faces are barely tested. No measured case had a halogen, a precursor or a large ligand, or was on Mo or a silicide.", "In all 26 whole reactions that were checked against tabulated enthalpies (of metal halides, carbonyls and RuO₄), all four methods put the way from the gaseous precursor to the film too far uphill, by a mean 1.6 to 1.9 eV a molecule (47% to 57% of the mean size). Their spread doesn't show this error, and how it's shared among the steps is unknown.", "A random 162 steps were searched again on PET-MAD alone, about three times as hard and from another seed. In rev-vdW-DF2 its top was over 0.1 eV lower (about 14% of a typical barrier) in 24, and that much higher in 11. Only 10 of the lower ones were converged saddles that lead to the products, and those were at most 0.5 eV lower.", "As a test of the program alone, VASP made r²SCAN+rVV10 single points on the same structures for 1099 steps of smaller fragments without spin. Its barriers differed from our DFT code's by a mean 0.004 eV (0.6% of their mean size), and by at most 0.03."], "outcome": "The top is a saddle that was converged on DFT's forces, with a negative curvature along its mode. DFT relaxations from its two sides gave the structures before and after it. Those could stop at 0.05 eV/Å, so either may be a shelf and no true minimum.", "top_above_the_reactants_eV": {"rev-vdW-DF2": 0.3, "r²SCAN+rVV10": 0.3, "optB88-vdW": 0.26, "RPBE": 0.23, "range": "0.07 eV, 26% of their mean size (0.04 eV without RPBE)"}, "reaction_energy_eV": {"rev-vdW-DF2": -0.65, "r²SCAN+rVV10": -0.73, "optB88-vdW": -0.64, "RPBE": -0.85, "range": "0.21 eV, 29% of their mean size (0.09 eV without RPBE)", "signs": "agree"}, "rates": {"about": "By transition-state theory, at kT/h over the highest in free energy of the top and the two sides, with no tunnelling, diffusion or count of equivalent paths. Where two fragments meet, a constant is per site, and is to be multiplied by both coverages. The adsorbate's atoms vibrate harmonically on a rigid slab, with imaginary modes and those under 50 cm⁻¹ raised to that, which understates the entropy of what is loosely bound.", "°C": [200, 300, 400], "forward": {"rev-vdW-DF2_zero_point_change_to_the_top_eV": 0.01, "rev-vdW-DF2_prefactor_over_the_top_at_300_°C_per_s": "2.5e+12", "log10_rate_constant_per_s": {"rev-vdW-DF2": [9.1, 9.7, 10.1], "r²SCAN+rVV10": [9.1, 9.7, 10.1], "optB88-vdW": [9.5, 10.0, 10.3], "RPBE": [9.8, 10.2, 10.6], "range": [0.7, 0.5, 0.5], "range_without_RPBE": [0.4, 0.3, 0.2]}}, "backward": {"rev-vdW-DF2_zero_point_change_to_the_top_eV": -0.02, "rev-vdW-DF2_prefactor_over_the_top_at_300_°C_per_s": "2.3e+12", "log10_rate_constant_per_s": {"rev-vdW-DF2": [2.5, 4.2, 5.5], "r²SCAN+rVV10": [1.5, 3.5, 4.8], "optB88-vdW": [2.9, 4.6, 5.8], "RPBE": [1.0, 3.0, 4.4], "range": [1.9, 1.6, 1.4], "range_without_RPBE": [1.4, 1.1, 1.0]}}}, "in_rev-vdW-DF2": {"apart": {"ZrCpCl3*": "Zr to 4 Al and 1 Zr; Cl to 1 Al (×3)", "AlH2*": "Al to 3 Al and 1 Zr; H to 1 Al", "AlH2Cl*": "Al to 2 Al and 1 Zr; H to 1 Al (×2)", "ZrCpCl2*": "Zr to 5 Al; Cl to 1 Al (×2)"}, "along_the_path": {"before": {"eV_against_the_top_on_the_structures_mesh": -0.06, "parting_Zr1–Cl12_Å": 2.7, "forming_Cl12–Al15_Å": 3.13, "bonded": "Zr to 3 Al and 1 Zr; Cl to 1 Al (×3); Al to 3 Al and 1 Zr; H to 1 Al"}, "top": {"eV_against_the_top_on_the_structures_mesh": 0.0, "parting_Zr1–Cl12_Å": 3.15, "forming_Cl12–Al15_Å": 2.62, "bonded": "Zr to 3 Al and 1 Zr; Cl to 1 Al (×3); Al to 3 Al and 1 Zr; H to 1 Al"}, "after": {"eV_against_the_top_on_the_structures_mesh": -0.06, "parting_Zr1–Cl12_Å": 3.96, "forming_Cl12–Al15_Å": 2.34, "bonded": "Zr to 2 Al and 1 Zr; Cl to 1 Al (×3); Al to 3 Al and 1 Zr; H to 1 Al"}}, "at_the_top": {"bonds_to_the_slab_Å": {"Zr1–Al(s)": [2.85, 3.32, 3.48], "Zr1–Zr(s)": [3.64], "Cl12–Al(s)": [2.37], "Cl13–Al(s)": [2.38], "Cl14–Al(s)": [2.34], "Al15–Al(s)": [2.66, 2.95, 3.08], "Al15–Zr(s)": [2.85], "H17–Al(s)": [1.73]}, "own_bonds_Å": {"Zr1–C2": 2.53, "Zr1–C4": 2.49, "C2–C4": 1.42, "Zr1–C6": 2.52, "C4–C6": 1.42, "Zr1–C8": 2.52, "C6–C8": 1.42, "Zr1–C10": 2.53, "C2–C10": 1.41, "C8–C10": 1.42, "Zr1–Cl12": 3.15, "Zr1–Cl13": 2.58, "Zr1–Cl14": 2.6, "Cl12–Al15": 2.62, "Al15–H16": 1.6, "Al15–H17": 1.79}, "bader_charge_e": -1.62, "bader_charges_e": {"Zr1": 1.59, "C2": -0.12, "C4": -0.16, "C6": -0.16, "C8": -0.14, "C10": -0.14, "Cl12": -0.86, "Cl13": -0.79, "Cl14": -0.79, "Al15": 1.19}, "work_function_eV": {"clean": 4.21, "with_it": 4.14}, "d_band_centre_of_the_bonded_atoms_when_clean_eV": 1.24, "largest_move_of_a_slab_atom_Å": 0.17, "wavenumbers_cm-1": "68i 37 43 59 63 73 109 114 120 138 149 171 195 205 218 228 237 244 279 296 315 410 501 588 591 609 788 796 810 826 828 882 895 1000 1014 1056 1057 1123 1126 1249 1348 1359 1364 1419 1435 1817 3130 3136 3149 3153 3161", "structure_Å": "Zr1 0.00 0.00 2.06; C2 -0.70 0.75 4.37; H3 -0.27 1.66 4.76; C4 -1.87 0.67 3.56; H5 -2.49 1.50 3.24; C6 -2.10 -0.71 3.25; H7 -2.97 -1.11 2.74; C8 -1.05 -1.45 3.83; H9 -0.92 -2.53 3.76; C10 -0.19 -0.56 4.52; H11 0.72 -0.83 5.06; Cl12 2.98 1.00 2.16; Cl13 1.49 -2.10 2.25; Cl14 0.13 2.60 2.07; Al15 5.35 1.70 1.31; H16 5.84 2.20 2.74; H17 5.62 -0.07 1.46; Zr(s) 0.59 -0.08 -1.53; Al(s) -1.71 -1.11 0.07; Al(s) 0.74 -2.52 0.04; Al(s) 0.48 2.56 -0.24; Al(s) 2.90 1.06 -0.20; Zr(s) 5.34 2.26 -1.49; Al(s) 7.65 3.30 0.01; Al(s) 5.47 -0.48 -0.21"}}, "notes": ["Whatever has over nine atoms other than H is in a wider cell than the rest. Each energy is taken against its own cell's clean slab."], "run_times": ["a search for a fragment's poses with the learned potential PET-MAD (154 atoms): 2,607 s on 16 vCPUs (Intel Xeon).", "a search for a step's saddles with the learned potential PET-MAD (157 atoms): 2,672 s on 16 vCPUs (AMD EPYC).", "rev-vdW-DF2 search for a saddle and its ends in our DFT code, with the learned potential PET-MAD choosing the steps (157 atoms): 1,418 s on 16 vCPUs (AMD EPYC).", "rev-vdW-DF2 relaxation of a slab in our DFT code (140 atoms): 65 s on 16 vCPUs (AMD EPYC).", "rev-vdW-DF2 single point on a slab in our DFT code, with a search for lower electronic states, 3 runs (140 to 157 atoms): 54 to 498 s each on 16 vCPUs (AMD EPYC).", "r²SCAN+rVV10 single point on a slab in our DFT code, with a search for lower electronic states, 2 runs (140 to 157 atoms): 197 to 318 s each on 16 vCPUs (AMD EPYC, Intel Xeon).", "optB88-vdW single point on a slab in our DFT code, with a search for lower electronic states, 2 runs (140 to 157 atoms): 72 to 87 s each on 16 vCPUs (AMD EPYC, Intel Xeon).", "RPBE single point on a slab in our DFT code, with a search for lower electronic states, 2 runs (140 to 157 atoms): 33 to 65 s each on 16 vCPUs (AMD EPYC).", "searches for saddles and their ends with a learned potential, and not DFT (157 atoms): 36 s on one shared H100.", "rev-vdW-DF2 force constants of an adsorbate by finite differences in our DFT code, 3 runs (157 atoms): 1,032 to 3,847 s each on 16 vCPUs (AMD EPYC, Intel Xeon)."]}